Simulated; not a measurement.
{"step": "CH3CH* → CH2CH* + H*", "face": "Mo(111)", "about": "Part of a network of reactions for the thermal atomic layer deposition of Mo on itself. The slab was cut from the crystal at rev-vdW-DF2's lattice (a = 3.149 Å), and is 9.7 Å thick, with its lowest 50% of atoms held. In rev-vdW-DF2 its surface energy is 8% above that of the lowest face that was tried, (110). In rev-vdW-DF2's tests of this slab with Cl, CO and an adatom, a finer k-mesh than the energies' moved an energy of adsorption by up to 0.03 eV (1.5%), a wider cell (where the site was the same) by 0.010 eV (0.6%), and more held layers by 0.06 eV (3.7%), where the percentages are of those energies' mean size.", "method": "Plane-wave PAW DFT in our DFT code. rev-vdW-DF2 made the structures and vibrations, from starts that learned potentials proposed, and r²SCAN+rVV10, optB88-vdW and RPBE are single points on those structures. optB88-vdW is close kin to rev-vdW-DF2, so their agreement shows little, and RPBE has no dispersion, so it binds large fragments too weakly. A star marks what is adsorbed. Each fragment is alone in its cell on a clean face, where a film that grows is crowded and rough. Energies are electronic, with no zero-point energy unless they say so. The slab is Mo84, with its lowest 42 atoms held, in a cell of 1.20 nm² by 27.5 Å, with a dipole correction. Its k-mesh is 2×2 shifted for structures and 3×3 shifted for energies, which are extrapolated from a Gaussian smearing of 0.2 eV. Each energy had a search for lower electronic states. rev-vdW-DF2's also tested for a magnet, and the other methods have spin only where it found one. Wavenumbers are with the slab held still, so by the reduced mass the stretch of a bond to one of its atoms is too low, by up to about half where that atom is much the lighter. Reactants and products are each at their lowest found, and apart, from runs that aren't among those timed here. Atoms count as bonded within 1.22 times the sum of their covalent radii plus 0.1 Å, and hollows of different stacking aren't told apart.", "search": "The learned potential PET-MAD began 18 scans and 40 guesses with the bonds half made, and refined the lowest, which it also tried at 24 other places. Another learned potential climbed from 32 copies of the lowest tops. DFT tried 2 of the lowest paths, and a lower one may exist. Moves between sites and conformers are taken to be faster than the step. One calculator jumped between all these structures, which is the likely cause of any warning on its trajectory's energy.", "known_errors": ["Against 15 barriers of small molecules on Ru, Rh, Ir and NiAl, derived from measurements (three are those of functionals that match molecular beams, one of them RPBE), the mean absolute error was 0.41 eV (46% of the mean size) in rev-vdW-DF2, 0.50 (55%) in r²SCAN+rVV10, 0.35 (39%) in optB88-vdW and 0.16 (18%) in RPBE. On average rev-vdW-DF2 put the 7 from the gas 0.56 eV (77%) too low, the 5 splittings on the surface 0.29 eV (31%) too low and the 3 recombinations 0.28 eV (22%) too high. In rev-vdW-DF2, 29 differences between them of over 0.2 eV (0.87 on average) were 58% off, and 86% had the right sign. So rev-vdW-DF2 missed our pass mark (0.2 eV and 25%, with differences under 50% off and 85% right in sign). RPBE met it. Trends between faces are barely tested. No measured case had a halogen, a precursor or a large ligand, or was on Mo or a silicide.", "A random 162 steps were searched again on PET-MAD alone, about three times as hard and from another seed. In rev-vdW-DF2 its top was over 0.1 eV lower (about 14% of a typical barrier) in 24, and that much higher in 11. Only 10 of the lower ones were converged saddles that lead to the products, and those were at most 0.5 eV lower.", "As a test of the program alone, VASP made r²SCAN+rVV10 single points on the same structures for 1099 steps of smaller fragments without spin. Its barriers differed from our DFT code's by a mean 0.004 eV (0.6% of their mean size), and by at most 0.03."], "outcome": "The top is a saddle that was converged on DFT's forces, with a negative curvature along its mode. DFT relaxations from its two sides gave the structures before and after it. Those could stop at 0.05 eV/Å, so either may be a shelf and no true minimum.", "top_above_the_reactants_eV": {"rev-vdW-DF2": 0.22, "r²SCAN+rVV10": 0.18, "optB88-vdW": 0.29, "RPBE": 0.36, "range": "0.18 eV, 69% of their mean size (0.11 eV without RPBE)"}, "reaction_energy_eV": {"rev-vdW-DF2": -0.43, "r²SCAN+rVV10": -0.55, "optB88-vdW": -0.39, "RPBE": -0.29, "range": "0.26 eV, 63% of their mean size (0.16 eV without RPBE)", "signs": "agree"}, "rates": {"about": "By transition-state theory, at kT/h over the highest in free energy of the top and the two sides, with no tunnelling, diffusion or count of equivalent paths. Where two fragments meet, a constant is per site, and is to be multiplied by both coverages. The adsorbate's atoms vibrate harmonically on a rigid slab, with imaginary modes and those under 50 cm⁻¹ raised to that, which understates the entropy of what is loosely bound.", "°C": [200, 300, 400], "forward": {"rev-vdW-DF2_zero_point_change_to_the_top_eV": -0.11, "rev-vdW-DF2_prefactor_over_the_top_at_300_°C_per_s": "9.0e+11", "log10_rate_constant_per_s": {"rev-vdW-DF2": [10.7, 10.9, 11.1], "r²SCAN+rVV10": [11.2, 11.3, 11.4], "optB88-vdW": [10.1, 10.4, 10.6], "RPBE": [9.3, 9.7, 10.1], "range": [1.9, 1.6, 1.3], "range_without_RPBE": [1.1, 0.9, 0.8]}}, "backward": {"rev-vdW-DF2_zero_point_change_to_the_top_eV": 0.02, "rev-vdW-DF2_prefactor_over_the_top_at_300_°C_per_s": "8.9e+12", "log10_rate_constant_per_s": {"rev-vdW-DF2": [5.7, 7.0, 7.9], "r²SCAN+rVV10": [4.9, 6.3, 7.3], "optB88-vdW": [5.5, 6.9, 7.8], "RPBE": [5.8, 7.1, 8.0], "range": [0.9, 0.8, 0.7], "range_without_RPBE": [0.8, 0.7, 0.6]}}}, "in_rev-vdW-DF2": {"apart": {"CH3CH*": "C to 3 Mo", "CH2CH*": "C to 2 Mo (×2); H to 1 Mo", "H*": "H to 2 Mo"}, "along_the_path": {"before": {"eV_against_the_top_on_the_structures_mesh": -0.15, "parting_C3–H4_Å": 1.18, "bonded": "C to 3 Mo; C to 1 Mo; H to 1 Mo"}, "top": {"eV_against_the_top_on_the_structures_mesh": 0.0, "parting_C3–H4_Å": 1.53, "bonded": "C to 3 Mo; C to 1 Mo; H to 1 Mo"}, "after": {"eV_against_the_top_on_the_structures_mesh": -0.46, "parting_C3–H4_Å": 2.69, "bonded": "C to 2 Mo; C to 1 Mo; H to 2 Mo"}}, "at_the_top": {"bonds_to_the_slab_Å": {"C1–Mo(s)": [2.17, 2.33, 2.56], "C3–Mo(s)": [2.42], "H4–Mo(s)": [1.85]}, "own_bonds_Å": {"C1–H2": 1.11, "C1–C3": 1.45, "C3–H5": 1.1, "C3–H6": 1.1}, "bader_charge_e": -0.91, "bader_charges_e": {"C1": -0.62, "H2": 0.0, "C3": -0.12, "H4": -0.21, "H5": -0.0, "H6": 0.03}, "work_function_eV": {"clean": 4.27, "with_it": 4.03}, "d_band_centre_of_the_bonded_atoms_when_clean_eV": -0.13, "largest_move_of_a_slab_atom_Å": 0.2, "wavenumbers_cm-1": "876i 143 210 253 371 437 477 738 878 1018 1080 1130 1181 1376 1553 2850 2882 2995", "structure_Å": "C1 0.00 0.00 1.27; H2 0.38 -0.75 1.99; C3 0.04 1.33 1.85; H4 0.98 2.37 1.23; H5 -0.80 2.01 1.62; H6 0.37 1.42 2.90; Mo(s) 0.17 -0.91 -0.69; Mo(s) -2.24 -0.36 0.07; Mo(s) 1.73 1.07 0.14"}}, "run_times": ["a search for a fragment's poses with the learned potential PET-MAD (90 atoms): 151 s on 16 vCPUs (AMD EPYC).", "a search for a step's saddles with the learned potential PET-MAD (90 atoms): 776 s on 16 vCPUs (AMD EPYC).", "rev-vdW-DF2 search for a saddle and its ends in our DFT code, with the learned potential PET-MAD choosing the steps (90 atoms): 787 s on 16 vCPUs (Intel Xeon).", "rev-vdW-DF2 relaxation of a slab in our DFT code (84 atoms): 71 s on 16 vCPUs (Intel Xeon).", "rev-vdW-DF2 single point on a slab in our DFT code, with a search for lower electronic states, 3 runs (84 to 90 atoms): 73 to 977 s each on 16 vCPUs (AMD EPYC, Intel Xeon).", "r²SCAN+rVV10 single point on a slab in our DFT code, with a search for lower electronic states, 2 runs (84 to 90 atoms): 220 to 311 s each on 16 vCPUs (AMD EPYC).", "optB88-vdW single point on a slab in our DFT code, with a search for lower electronic states, 2 runs (84 to 90 atoms): 70 to 101 s each on 16 vCPUs (AMD EPYC).", "RPBE single point on a slab in our DFT code, with a search for lower electronic states, 2 runs (84 to 90 atoms): 68 to 80 s each on 16 vCPUs (AMD EPYC).", "searches for saddles and their ends with a learned potential, and not DFT (90 atoms): 17 s on one shared H100.", "rev-vdW-DF2 force constants of an adsorbate by finite differences in our DFT code (90 atoms): 723 s on 16 vCPUs (AMD EPYC)."]}